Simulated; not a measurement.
{"formula": "ZnGeAsP", "space_group": "R3m", "property": "lattice thermal conductivity", "of": {"temperature_K": 300}, "method": {"name": "the phonons' Boltzmann equation with three-phonon, four-phonon and isotope scattering but none by electrons, and wave-like tunnelling between branches, on forces from r²SCAN", "program": "The DFT code, phono3py 4.13 and FourPhonon 1.3, with our own scripts for the force constants", "known_error": "In our test of r²SCAN near 300 K on 44 crystals that are bonded in three dimensions, it lay typically 13% above single crystals' measured values and 50% above polycrystals', and one in ten was off by a factor of 2. None of those was a metal or a magnet, or held hydrogen."}, "notes": ["As and P are ordered here on sites with like surroundings, over which a real sample may mix them at random. The conductivity is the ordered model's. Scattering by disorder is left out, so the disordered alloy's may be several times lower, above all where it mixes unlike masses.", "The conductivity is a mean over directions, for the perfect lattice as it is at 0 K, whether or not that survives to this temperature.", "The force constants were fitted to the forces in 150 randomly displaced supercells, without the long-range forces of Born charges, which need a gap.", "In r²SCAN the crystal has no gap, or one of under 0.1 eV. Heat that electrons carry, which is most of a good metal's, is left out, and so is their scattering of phonons. In our test, InAs, InSb and black phosphorus, whose calculated gaps are under 0.1 eV, came within 13% of their measured conductivities. Cu, TiC and θ-TaN came within 15% of the lattice's part in published calculations that have that scattering, but W was 4 times as high. Al was about 2 to 3.5 times as high as published even without it. TiN, HfN, TaC and NbC, which were checked for their high values, were 4 to 9 times as high as published lattice parts.", "The strongest bonds set the cubic forces' share, which says little of a loosely held atom.", "The carriers' medians are weighted by the heat that each mode carries, and that of the free path needn't be the product of the other two. These medians follow whichever modes still carry the heat, so more scattering can raise them.", "The carriers' speed along a direction is only its part that way, and the figures that name no direction are of the mean.", "Branches are counted from the lowest at each wavevector.", "The phonons' mesh has 3,249 wavevectors, and a listed mode's share of the heat is that of all its equivalent wavevectors together. The modes nearest Γ also stand for the longer waves that the mesh misses, so their shares, and those of the lowest frequencies, depend on the mesh.", "The grains' walls are taken to scatter every phonon. The values by axis within one grain include tunnelling.", "The heat capacity and the diffusivity too are the vibrations' alone.", "The supercells' electrons are smeared by 0.2 eV, which weakens any anomaly that comes from the Fermi surface.", "Wavevectors q are in the reciprocal axes of the conventional cell."], "caution": "The crystal's structure or ground state is in some doubt; see the notes after the results.", "structure": {"cell": {"a": 3.927, "c": 19.224}, "sites": [["Zn", "3a", 0, 0, 0], ["Ge", "3a", 0, 0, 0.4774], ["As", "3a", 0, 0, 0.8661], ["P", "3a", 0, 0, 0.3593]], "relaxed_in": "r²SCAN", "starting_structure": "a calculated one from the Alexandria database"}, "values": {"conductivity_W_per_m_K": 22, "conductivity_by_axis_W_per_m_K": {"a": 26, "b": 26, "c": 13}, "isotopically_pure_conductivity_W_per_m_K": 23, "conductivity_in_100_nm_grains_W_per_m_K": 9.4, "conductivity_by_axis_within_one_100_nm_grain_W_per_m_K": {"a": 11, "b": 11, "c": 5.6}, "frequency_below_which_heat_is_carried_in_100_nm_grains_cm-1": {"50%": 80, "90%": 137}, "percent_of_heat_by_the_lowest_three_branches_in_100_nm_grains": 67, "lattice_thermal_diffusivity_mm2_per_s": 12, "isochoric_heat_capacity_MJ_per_m3_K": 1.76, "heat_carriers": {"median_free_path_nm": 160, "median_speed_km_per_s": 2.5, "median_lifetime_ps": 64, "percent_of_heat_capacity_that_carries_half_the_heat": 1.5}, "heat_carriers_along_the_best_direction": {"median_speed_km_per_s": 2.1, "median_lifetime_ps": 60, "percent_of_heat_capacity_that_carries_half_the_heat": 0.94}, "heat_carriers_along_the_worst_direction": {"median_speed_km_per_s": 1.5, "median_lifetime_ps": 69, "percent_of_heat_capacity_that_carries_half_the_heat": 0.65}, "frequency_below_which_heat_is_carried_cm-1": {"50%": 55, "90%": 106}, "percent_of_heat_by_frequency_cm-1": {"0 to 20": 8, "20 to 40": 24, "40 to 60": 23, "60 to 80": 17, "80 to 100": 14, "100 to 120": 7, "120 to 140": 2, "over 140": 4}, "percent_of_heat_by_branch": {"1": 32, "2": 26, "3": 24, "4": 10, "5": 6, "6": 2, "7 to 12": 1}, "modes_that_carry_the_most_heat": [{"branch": 3, "at": "q = (1/19, 0, 0)", "equivalent_wavevectors": 6, "frequency_cm-1": 28, "speed_km_per_s": 5.3, "lifetime_ps": 260, "percent_of_heat": 5.2}, {"branch": 1, "at": "q = (1/19, 0, 0)", "equivalent_wavevectors": 6, "frequency_cm-1": 14, "speed_km_per_s": 2.7, "lifetime_ps": 530, "percent_of_heat": 2.7}, {"branch": 1, "at": "q = (0, 1/19, 1/3)", "equivalent_wavevectors": 6, "frequency_cm-1": 19, "speed_km_per_s": 2.4, "lifetime_ps": 510, "percent_of_heat": 2.0}, {"branch": 3, "at": "q = (1/19, 1/19, 1/3)", "equivalent_wavevectors": 12, "frequency_cm-1": 53, "speed_km_per_s": 4.8, "lifetime_ps": 78, "percent_of_heat": 1.9}, {"branch": 3, "at": "q = (1/19, 1/19, 0)", "equivalent_wavevectors": 6, "frequency_cm-1": 47, "speed_km_per_s": 4.9, "lifetime_ps": 130, "percent_of_heat": 1.8}, {"branch": 1, "at": "q = (1/19, 1/19, 1/3)", "equivalent_wavevectors": 12, "frequency_cm-1": 30, "speed_km_per_s": 3.0, "lifetime_ps": 180, "percent_of_heat": 1.7}, {"branch": 2, "at": "q = (1/19, 0, 0)", "equivalent_wavevectors": 6, "frequency_cm-1": 16, "speed_km_per_s": 3.0, "lifetime_ps": 250, "percent_of_heat": 1.6}, {"branch": 3, "at": "q = (0, 1/19, 1/3)", "equivalent_wavevectors": 6, "frequency_cm-1": 39, "speed_km_per_s": 4.8, "lifetime_ps": 96, "percent_of_heat": 1.5}], "heat_capacity_weighted_anharmonic_linewidth_percent_of_frequency": 0.64, "cubic_forces_at_classical_thermal_displacements_percent_of_harmonic": 16, "four_phonon_percent_of_heat_carrying_phonons_scattering": 11, "tunnelling_percent_of_conductivity": 0}, "ground_state": {"method": "r²SCAN", "program": "dft", "energy_above_hull_meV_per_atom": 48, "magnetic_order": "none"}, "notes_on_the_results": {"notes": ["The conductivity would be 14% higher without four-phonon scattering, and 2% lower in the relaxation-time approximation.", "Our own correction for the longest sound waves, which phono3py's mesh samples poorly, gives 9% of the conductivity.", "By the fitted force constants, the lowest optical mode at Γ is 70 cm⁻¹, moving the atoms mostly perpendicular to c, with 44% of its kinetic energy on Zn, 21% on As, 18% on Ge and 16% on P; and the lowest mode of the waves that double the cell, at q = (0, 0, 3/2), is 46 cm⁻¹, moving the atoms mostly perpendicular to c, with 36% of its kinetic energy on Ge, 31% on As, 23% on Zn and 10% on P. A mode can be low because its atoms are heavy, so these shares needn't show which atom is held most loosely.", "A separate calculation of its harmonic spectrum, by frozen waves, found no imaginary mode at its own wavevectors.", "The remaining notes are on the crystal's structure and ground state.", "Another structure of this formula, one from the Materials Project in space group I2_12_12_1, lies 41 meV per atom below the crystal.", "The ground state's bands, in r²SCAN, touch or overlap only slightly, and that functional can close a real gap."]}, "run_times": {"this_property": ["Drawing of randomly displaced supercells: 1 s on 4 vCPUs (AMD EPYC).", "r²SCAN single point, 152 runs: from 8 s (16 atoms, 4×4×4 k-mesh) to 35 s (32 atoms, 75 k-points) on 16 vCPUs, summing to 39 min.", "r²SCAN single point, 2 runs (16 atoms, 49 k-points): 20 to 22 s each on 4 vCPUs (AMD EPYC).", "phono3py and FourPhonon, phonon Boltzmann transport with three-phonon scattering and randomly sampled four-phonon processes, after a fit of force constants to given forces (4 atoms, 3,249 three-phonon q-points): 3.3 min on 16 vCPUs (Intel Xeon).", "Together these used 11 vCPU-hours."]}}